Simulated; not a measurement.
{"formula": "SnS2", "space_group": "P-3m1", "property": "the band gap in LAK, TASK, mTASK or HLE17, semilocal stand-ins for a hybrid", "method": {"name": "a meta-GGA made for gaps, starting from the crystal as relaxed in r²SCAN+rVV10", "program": "VASP 6.6.1", "settings": {"functional": "mTASK"}, "run_in": "mTASK", "in_general": "Each meta-GGA is self-consistent on the ground state's structure and magnetic order, without spin–orbit coupling. In our tests against measured gaps, mean errors for s–p semiconductors and wide-gap insulators were: TASK +0.1 and −0.5 eV, mTASK +0.4 and +0.5, LAK −0.2 and −2.4, HLE17 −0.3 and −1.7, and r²SCAN −0.6 and −2.5. All were low for oxides with empty d shells, and TASK averaged −0.7 in oxides and fluorides. VASP gives the levels, and our own scripts find the band edges. Any check in GPAW calls Libxc through a wrapper of our own for LAK and HLE17, and makes some of its PAW files afresh."}, "values": {"band_gap_in_mTASK_in_eV": 2.48, "excess_of_the_least_direct_gap_over_the_band_gap_in_mTASK_in_eV": 0.41}, "structure": {"cell": {"a": 3.661, "c": 5.965}, "sites": [["Sn", "1a", 0, 0, 0], ["S", "2d", "1/3", "2/3", 0.2455]], "relaxed_in": "r²SCAN+rVV10", "starting_structure": "a measured one from the Crystallography Open Database"}, "notes_on_the_results": {"notes": ["Band gap in mTASK, by VASP, on the structure that r²SCAN+rVV10 gave: 2.48 eV, indirect, from a point near k = (0.09, 0.09, 0) to a point near k = (0, 0.47, 0.31). The least direct gap is 2.89 eV, at a point near k = (0, 0.46, 0.17). Here k is in the reciprocal axes of the conventional cell.", "Band gap in r²SCAN+rVV10 itself, by our DFT code in the ground state: 1.73 eV, indirect, from a point near k = (0.09, 0.09, 0) to a point near k = (0, 0.47, 0.31)."]}, "run_times": {"this_calculation": ["VASP, mTASK ground state and band-edge search (3 atoms, 196 k-points): 45 s on 16 vCPUs (AMD EPYC)."]}}